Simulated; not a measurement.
{"formula": "HfO2", "space_group": "I4_1/amd", "property": "orbital make-up of the electronic states", "method": {"name": "r²SCAN, with Löwdin's projections of the states", "program": "our DFT code", "known_error": "In our tests on 61 crystals, our DFT code and VASP agreed within 0.05 eV on a centre and 1 point on a share nine times in ten, but another choice of orbitals often changes a share by 10 to 60% of itself, and typically moves a centre by 0.1 eV, or by 0.3 for an early metal's d and 0.7 for a metal's p."}, "notes": ["Our DFT code projects the states on free atoms' orbitals, made orthogonal by Löwdin's method, and our own script averages over energy, so counts and shares are approximate.", "A shell's centre is the mean energy of the middle 80% of its filled states, over all its element's atoms, and its marks are the means around their 10% and 90% points. Its count includes its share of the bonds, so a formally empty shell has one too.", "What a shell has below the lowest energy that is counted, as in the 2s bands of N, O and F, is left out, so its count can be short.", "Energies are from the valence-band top, and states are counted down to −12 eV. A shell may have gaps between its marks, so its centre is a mean and needn't be a level. Weight in a distant band can pull a mark far out, and the centre too.", "The shares of the highest filled and the lowest empty state are means over any states that are degenerate with them. Those within 0.3 eV can differ, since a flatter band nearby can outweigh that state.", "The rest of the states lies in shells that aren't named, such as most elements' outer s, or in no orbital, as between the atoms. Most metals' empty p shells aren't projected on, so their neighbours' counts and shares take in part of that weight.", "These states are calculated without spin–orbit coupling, which would split Hf 5d.", "The remaining notes are on the crystal's structure and ground state.", "The gap in r²SCAN is typically 20 to 30% too narrow, by our tests."], "values": {"filled_shells": {"Hf 5d": {"electrons_per_atom": 1.7, "centre_eV": -2.82, "lower_mark_eV": -4.0, "upper_mark_eV": -1.2}, "O 2p": {"electrons_per_atom": 4.9, "centre_eV": -1.85, "lower_mark_eV": -3.8, "upper_mark_eV": -0.4}}, "shares_within_0.3_eV_of_the_valence_band_top_percent": {"O 2p": 96, "Hf 5d": 2, "the rest": 2}, "shares_within_0.3_eV_of_the_conduction_band_bottom_percent": {"Hf 5d": 97, "O 2p": 2}, "shares_of_the_highest_filled_state_percent": {"O 2p": 97, "Hf 5d": 1, "the rest": 2}, "shares_of_the_lowest_empty_state_percent": {"Hf 5d": 100}}, "structure": {"origin_choice": 2, "cell": {"a": 3.993, "c": 10.546}, "sites": [["Hf", "4a", 0, 0.75, 0.125], ["O", "8e", 0, 0.25, 0.0771]], "relaxed_in": "r²SCAN", "starting_structure": "a calculated one from the Open Quantum Materials Database"}, "ground_state": {"method": "r²SCAN", "program": "our DFT code", "energy_above_hull_meV_per_atom": 33, "magnetic_order": "none"}, "notes_on_the_results": {"notes": ["The remaining notes are on the crystal's structure and ground state.", "The crystal lies 33 meV per atom above another structure of this formula, a measured one (COD 1528988) in space group P2_1/c."]}, "run_times": {"this_property": ["Our DFT code, r²SCAN single point with density of states (6 atoms, 7×7×7 k-mesh, 15×15×15 k-mesh for the density of states): 23 s on 4 vCPUs (AMD EPYC)."]}}